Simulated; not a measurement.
{"formula": "W3MoSe8", "space_group": "P-6m2", "property": "band gap", "method": {"name": "HSE06, without phonons or spin–orbit coupling, but for the values that name the coupling", "program": "dft", "known_error": "In our tests on 150 semiconductors to which it gave 1 to 4 eV, HSE06 missed the measured gap by 0.3 eV on average, and was up to about 1 eV too narrow in ionic ones."}, "notes": ["HSE06's band edges were sought on its k-mesh, at points where the ground state's bands lie at or near their edges, and where its own levels pointed to a narrower gap. So a place that symmetry doesn't fix is usually taken from those bands, and is only rough.", "The change that spin–orbit coupling makes to the gap is from HSE06 made self-consistent with it.", "In our tests on 16 gaps under 4 eV, HSE06 with the coupling was 0.2 eV narrower than measured on average, and it can be 1 eV narrower in an ionic crystal.", "Coordinates of k are in the reciprocal axes of the conventional cell."], "values": {"band_gap_eV": 1.43, "gap_type": "indirect", "valence_top_at": "Γ", "conduction_bottom_at": "near k = (0.18, 0.18, 0)", "least_direct_gap_eV": 1.63, "least_direct_gap_at": "K", "band_gap_with_spin_orbit_eV": 1.34, "least_direct_gap_with_spin_orbit_eV": 1.37}, "structure": {"cell": {"a": 3.301, "c": 26.271}, "sites": [["W", "1a", 0, 0, 0], ["W", "2h", "1/3", "2/3", 0.2502], ["Mo", "1b", 0, 0, 0.5], ["Se", "2g", 0, 0, 0.1869], ["Se", "2g", 0, 0, 0.3136], ["Se", "2h", "1/3", "2/3", 0.0634], ["Se", "2h", "1/3", "2/3", 0.4369]], "relaxed_in": "r²SCAN+rVV10", "starting_structure": "an ordered model of a disordered alloy, made by putting other elements into a structure from the Materials Project or the Crystallography Open Database and relaxing it with the learned potential PET-OMat"}, "ground_state": {"method": "r²SCAN+rVV10", "program": "dft", "energy_above_hull_meV_per_atom": 1, "band_gap_eV": 1.04, "band_gap_with_spin_orbit_eV": 0.97, "magnetic_order": "none"}, "run_times": {"this_property": ["HSE06 single point with band energies, 2 runs (12 atoms): 18 s (25 k-points, bands at 2 k-points) and 46 s (64 k-points, bands at 5 k-points) on 16 vCPUs (AMD EPYC).", "HSE06+SOC single point with band energies (12 atoms, 25 k-points, bands at 2 k-points): 73 s on 32 vCPUs (AMD EPYC).", "Together these used 56 vCPU-minutes."]}}